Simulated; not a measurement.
{"formula": "Ge7Si25", "space_group": "P1", "property": "a calculation that gave no result", "of": {"calculation": "a switching path"}, "method": {"name": "a switching path, for the crystal as relaxed in r²SCAN", "program": "The DFT code for the ground state"}, "structure": {"cell": {"a": 6.721, "b": 6.722, "c": 15.523, "alpha": 90, "beta": 90, "gamma": 70.53}, "sites": [["Ge", "1a", 0, 0, 0], ["Ge", "1a", 0.0003, 0.5004, 0.1248], ["Ge", "1a", 0.3725, 0.873, 0.7513], ["Ge", "1a", 0.3789, 0.8723, 0.2521], ["Ge", "1a", 0.8712, 0.3775, 0.2544], ["Ge", "1a", 0.8729, 0.3722, 0.751], ["Ge", "1a", 0.9951, 0.9949, 0.2534], ["Si", "1a", -0.0001, 0.4999, 0.3804], ["Si", "1a", -0.0005, 0.4994, 0.625], ["Si", "1a", -0.0003, 0.4998, 0.8767], ["Si", "1a", 0.3733, 0.3736, 0.3782], ["Si", "1a", 0.373, 0.3732, 0.6259], ["Si", "1a", 0.3732, 0.3735, 0.8771], ["Si", "1a", 0.3729, 0.8734, 0.5022], ["Si", "1a", 0.3786, 0.8727, 0.0012], ["Si", "1a", 0.3792, 0.3729, 0.1258], ["Si", "1a", 0.4953, 0.4953, 0.2525], ["Si", "1a", 0.4949, 0.4948, 0.7514], ["Si", "1a", 0.5003, 0.0002, 0.1249], ["Si", "1a", 0.4998, -0.0002, 0.3795], ["Si", "1a", 0.4995, -0.0004, 0.625], ["Si", "1a", 0.4999, -0.0003, 0.8775], ["Si", "1a", 0.5, 0.4998, 0.0009], ["Si", "1a", 0.4995, 0.4995, 0.5021], ["Si", "1a", 0.8705, 0.8768, 0.1257], ["Si", "1a", 0.8716, 0.3773, 0.9991], ["Si", "1a", 0.8722, 0.8719, 0.3808], ["Si", "1a", 0.8722, 0.8718, 0.8747], ["Si", "1a", 0.8733, 0.3726, 0.5026], ["Si", "1a", 0.8728, 0.8726, 0.6259], ["Si", "1a", 0.9948, 0.9947, 0.7506], ["Si", "1a", 0.9995, 0.9994, 0.503]], "relaxed_in": "r²SCAN", "starting_structure": "a calculated one from the Open Quantum Materials Database"}, "ground_state": {"method": "r²SCAN", "program": "dft", "energy_above_hull_meV_per_atom": 6, "magnetic_order": "none"}, "notes_on_the_results": {"notes": ["The polarisation would be the change from a reference, a non-polar structure halfway to the reversed crystal, and each one that DFT was given couldn't be relaxed, or changed too far as it relaxed. The search found only far references, which take a large shear, or a shift of over 1.2 Å for some atom or 0.56 Å as a root mean square. A real crystal may well not switch by so long a route. Of two far references that were found, DFT was given only the one that a learned potential, PET-OMat, chose after relaxing each itself. No value here is the potential's.", "The remaining notes are on the crystal's structure and ground state.", "At its size, the gap in r²SCAN is typically 20 to 40% too narrow, by our tests, and can be under half the real one."]}, "run_times": {"this_calculation": ["The learned potential PET-OMat, screening of polarisation-switching paths (32 atoms, 2 paths): 31 s on 4 vCPUs (AMD EPYC).", "r²SCAN relaxation, 3 runs (32 atoms): from 54 s (70 k-points, 8 steps) to 87 s (168 k-points, 6 steps) on 16 vCPUs (AMD EPYC), summing to 3.5 min.", "r²SCAN single point (32 atoms, 168 k-points): 43 s on 16 vCPUs (AMD EPYC).", "Together these used 69 vCPU-minutes."]}}